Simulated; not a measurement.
{"step": "Zn(C2H5)2F* → Zn(C2H5)2* + F*", "face": "Ir(111)", "about": "Part of a network of reactions for the thermal atomic layer deposition of Ir on itself. The slab was cut from the crystal at rev-vdW-DF2's lattice (a = 3.859 Å), and is 11.1 Å thick, with its lowest 67% of atoms held. In rev-vdW-DF2's tests of this slab with Cl, CO and an adatom, a finer k-mesh than the energies' moved an energy of adsorption by up to 0.02 eV (1.0%), a wider cell (where the site was the same) by 0.05 eV (2.3%), and more held layers by 0.06 eV (2.9%), where the percentages are of those energies' mean size.", "method": "Plane-wave PAW DFT in our DFT code. rev-vdW-DF2 made the structures and vibrations, from starts that learned potentials proposed, and r²SCAN+rVV10, optB88-vdW and RPBE are single points on those structures. optB88-vdW is close kin to rev-vdW-DF2, so their agreement shows little, and RPBE has no dispersion, so it binds large fragments too weakly. A star marks what is adsorbed. Each fragment is alone in its cell on a clean face, where a film that grows is crowded and rough. Energies are electronic, with no zero-point energy unless they say so. The slab is Ir96, with its lowest 64 atoms held, in a cell of 1.03 nm² by 30 Å, with a dipole correction. Its k-mesh is 2×2 shifted for structures and 3×3 shifted for energies, which are extrapolated from a Gaussian smearing of 0.2 eV. Each energy had a search for lower electronic states. rev-vdW-DF2's also tested for a magnet, and the other methods have spin only where it found one. Wavenumbers are with the slab held still, so by the reduced mass the stretch of a bond to one of its atoms is too low, by up to about half where that atom is much the lighter. Reactants and products are each at their lowest found, and apart, from runs that aren't among those timed here. For a metal complex that any cycle doses, a whole silane, H2, O2, O3 and N2O, that is only among the forms in which it lands from the gas. Atoms count as bonded within 1.22 times the sum of their covalent radii plus 0.1 Å, and hollows of different stacking aren't told apart.", "search": "The learned potential PET-MAD began 36 scans and 80 guesses with the bonds half made, and refined the lowest. Another learned potential climbed from 32 copies of the lowest tops. DFT tried 3 of the lowest paths, and a lower one may exist. Moves between sites and conformers are taken to be faster than the step. One calculator jumped between all these structures, which is the likely cause of any warning on its trajectory's energy.", "known_errors": ["Against 15 barriers of small molecules on Ru, Rh, Ir and NiAl, derived from measurements (three are those of functionals that match molecular beams, one of them RPBE), the mean absolute error was 0.41 eV (46% of the mean size) in rev-vdW-DF2, 0.50 (55%) in r²SCAN+rVV10, 0.35 (39%) in optB88-vdW and 0.16 (18%) in RPBE. On average rev-vdW-DF2 put the 7 from the gas 0.56 eV (77%) too low, the 5 splittings on the surface 0.29 eV (31%) too low and the 3 recombinations 0.28 eV (22%) too high. In rev-vdW-DF2, 29 differences between them of over 0.2 eV (0.87 on average) were 58% off, and 86% had the right sign. So rev-vdW-DF2 missed our pass mark (0.2 eV and 25%, with differences under 50% off and 85% right in sign). RPBE met it. Trends between faces are barely tested. No measured case had a halogen, a precursor or a large ligand, or was on Mo or a silicide.", "In all 26 whole reactions that were checked against tabulated enthalpies (of metal halides, carbonyls and RuO₄), all four methods put the way from the gaseous precursor to the film too far uphill, by a mean 1.6 to 1.9 eV a molecule (47% to 57% of the mean size). Their spread doesn't show this error, and how it's shared among the steps is unknown.", "A random 162 steps were searched again on PET-MAD alone, about three times as hard and from another seed. In rev-vdW-DF2 its top was over 0.1 eV lower (about 14% of a typical barrier) in 24, and that much higher in 11. Only 10 of the lower ones were converged saddles that lead to the products, and those were at most 0.5 eV lower.", "As a test of the program alone, VASP made r²SCAN+rVV10 single points on the same structures for 1099 steps of smaller fragments without spin. Its barriers differed from our DFT code's by a mean 0.004 eV (0.6% of their mean size), and by at most 0.03."], "outcome": "On the lowest proposed path DFT couldn't converge this step's saddle, so the barrier is only an estimate, which may be too high or too low. The top is no stationary point: DFT relaxed it with its reacting coordinates held where PET-MAD's path was highest, and with springs on any other bond within the adsorbate that was about to part. Its distances from the slab were held too, as a first relaxation slid away from that point or was otherwise unsound. ", "in_rev-vdW-DF2": {"apart": {"Zn(C2H5)2*": "Zn to 3 Ir; C to 1 Ir (×2)", "F*": "F to 1 Ir"}, "at_the_top": {"bonds_to_the_slab_Å": {"H10–Ir(s)": [1.94], "F16–Ir(s)": [2.05]}, "own_bonds_Å": {"Zn1–C2": 1.96, "C2–C5": 1.53, "Zn1–C9": 2.03, "C9–H10": 1.16, "C9–C12": 1.51, "Zn1–F16": 2.13}, "bader_charge_e": -0.31, "bader_charges_e": {"Zn1": 0.83, "C2": -0.26, "C5": 0.03, "C9": -0.29, "C12": 0.03, "F16": -0.66}, "work_function_eV": {"clean": 5.75, "with_it": 5.14}, "d_band_centre_of_the_bonded_atoms_when_clean_eV": -2.13, "largest_move_of_a_slab_atom_Å": 0.05, "wavenumbers_cm-1": "65i 27 37 47 60 67 82 100 139 154 189 198 215 228 257 386 425 514 612 712 786 853 905 926 987 994 1009 1118 1150 1207 1315 1342 1347 1401 1412 1427 1431 1434 2337 2891 2895 2926 2945 2951 2963 2986 2993 3012", "structure_Å": "Zn1 0.00 0.00 3.33; C2 -1.16 1.23 4.31; H3 -1.51 0.64 5.18; H4 -0.54 2.05 4.71; C5 -2.34 1.76 3.51; H6 -2.01 2.45 2.71; H7 -3.05 2.33 4.14; H8 -2.91 0.95 3.02; C9 1.62 -1.08 2.77; H10 1.55 -0.42 1.82; H11 1.22 -2.09 2.65; C12 2.96 -0.99 3.48; H13 3.75 -1.56 2.97; H14 2.86 -1.42 4.49; H15 3.30 0.05 3.58; F16 -1.29 -1.17 2.09; Ir(s) 1.66 -1.15 0.03; Ir(s) -1.13 -1.14 0.05"}}, "notes": ["Zn(C2H5)2F* has no energy, as it relaxed to Zn(C2H5)F* + C2H5*."], "run_times": ["a search for a fragment's poses with the learned potential PET-MAD (112 atoms): 1,754 s on 16 vCPUs (Intel Xeon).", "a search for a step's saddles with the learned potential PET-MAD (112 atoms): 4,455 s on 16 vCPUs (AMD EPYC).", "rev-vdW-DF2 search for a saddle and its ends in our DFT code, with the learned potential PET-MAD choosing the steps (112 atoms): 7,008 s on 16 vCPUs (Intel Xeon).", "rev-vdW-DF2 relaxation of a slab in our DFT code (96 atoms): 58 s on 16 vCPUs (AMD EPYC).", "rev-vdW-DF2 single point on a slab in our DFT code, with a search for lower electronic states, 3 runs (96 to 112 atoms): 37 to 709 s each on 16 vCPUs (AMD EPYC).", "r²SCAN+rVV10 single point on a slab in our DFT code, with a search for lower electronic states, 2 runs (96 to 112 atoms): 276 to 831 s each on 16 vCPUs (AMD EPYC, Intel Xeon).", "optB88-vdW single point on a slab in our DFT code, with a search for lower electronic states, 2 runs (96 to 112 atoms): 70 to 131 s each on 16 vCPUs (AMD EPYC, Intel Xeon).", "RPBE single point on a slab in our DFT code, with a search for lower electronic states, 2 runs (96 to 112 atoms): 52 to 142 s each on 16 vCPUs (AMD EPYC, Intel Xeon).", "searches for saddles and their ends with a learned potential, and not DFT (112 atoms): 38 s on one shared H100.", "rev-vdW-DF2 relaxation of a held top in our DFT code, with the learned potential PET-MAD choosing the steps (112 atoms): 180 s on 16 vCPUs (AMD EPYC).", "rev-vdW-DF2 force constants of an adsorbate by finite differences in our DFT code, 3 runs (112 atoms): 1,025 to 2,734 s each on 16 vCPUs (AMD EPYC, Intel Xeon)."]}